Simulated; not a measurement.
{"formula": "SmB6O8[B(OH)3](OH)5", "space_group": "P-1", "property": "electric field gradients and quadrupole couplings", "method": {"name": "r²SCAN+rVV10", "program": "our DFT code", "known_error": "In our tests on 74 crystals, 83 quadrupole couplings of various elements lay typically 10% from the measured ones, and within 25% four times in five, though small ones can be far off."}, "notes": ["The gradients are for atoms at rest. Vzz is the tensor's principal value of largest size. A coupling is the size of eQVzz/h, for the isotope's tabulated quadrupole moment Q (Stone, IAEA, INDC(NDS)-0833, 2021). A site's number counts its element's sites in the structure's order.", "Our tests had no ²H. Where water or a CH₃, NH₃ or NH₄ group turns, a measured coupling is an average, and can be far smaller.", "Any hyperfine field from the 4f moments of Sm is left out.", "The remaining notes are on the crystal's structure and ground state.", "Sm is calculated as trivalent, with its 4f electrons held in the core, so their moment and levels are left out. Its PAW file is pslibrary's, regenerated with an added f projector that was set by agreement with VASP.", "Sm's empty 4f level may really lie below the conduction band, and narrow the gap.", "The gap in r²SCAN+rVV10 is usually too narrow, unless a real 4f level lies inside it."], "caution": "Some of these results are doubtful; see the notes after them.", "values": {"sites": {"Sm": {"Vzz_1e21_V_per_m2": null}, "H1": {"Vzz_1e21_V_per_m2": 3.53, "asymmetry": 0.08, "isotope": "2H", "quadrupole_coupling_size_MHz": 0.244, "highest_NQR_line_MHz": 0.187}, "H2": {"Vzz_1e21_V_per_m2": 2.66, "asymmetry": 0.17, "isotope": "2H", "quadrupole_coupling_size_MHz": 0.184, "highest_NQR_line_MHz": 0.146}, "H3": {"Vzz_1e21_V_per_m2": 3.71, "asymmetry": 0.1, "isotope": "2H", "quadrupole_coupling_size_MHz": 0.256, "highest_NQR_line_MHz": 0.199}, "H4": {"Vzz_1e21_V_per_m2": 2.34, "asymmetry": 0.2, "isotope": "2H", "quadrupole_coupling_size_MHz": 0.162, "highest_NQR_line_MHz": 0.129}, "H5": {"Vzz_1e21_V_per_m2": 2.99, "asymmetry": 0.14, "isotope": "2H", "quadrupole_coupling_size_MHz": 0.207, "highest_NQR_line_MHz": 0.162}, "H6": {"Vzz_1e21_V_per_m2": 3.09, "asymmetry": 0.09, "isotope": "2H", "quadrupole_coupling_size_MHz": 0.214, "highest_NQR_line_MHz": 0.165}, "H7": {"Vzz_1e21_V_per_m2": 3.3, "asymmetry": 0.1, "isotope": "2H", "quadrupole_coupling_size_MHz": 0.228, "highest_NQR_line_MHz": 0.177}, "H8": {"Vzz_1e21_V_per_m2": 4.09, "asymmetry": 0.1, "isotope": "2H", "quadrupole_coupling_size_MHz": 0.283, "highest_NQR_line_MHz": 0.219}, "B1": {"Vzz_1e21_V_per_m2": 0.52, "asymmetry": 0.56, "Vzz_axis": "at 84° to its shortest bond (to O)", "isotope": "11B", "quadrupole_coupling_size_MHz": 0.506, "highest_NQR_line_MHz": 0.266}, "B2": {"Vzz_1e21_V_per_m2": 2.52, "asymmetry": 0.45, "Vzz_axis": "at 90° to its shortest bond (to O)", "isotope": "11B", "quadrupole_coupling_size_MHz": 2.47, "highest_NQR_line_MHz": 1.28}, "B3": {"Vzz_1e21_V_per_m2": 0.41, "asymmetry": 0.8, "Vzz_axis": "at 52° to its shortest bond (to O)", "isotope": "11B", "quadrupole_coupling_size_MHz": 0.401, "highest_NQR_line_MHz": 0.221}, "B4": {"Vzz_1e21_V_per_m2": 2.49, "asymmetry": 0.11, "Vzz_axis": "at 90° to its shortest bond (to O)", "isotope": "11B", "quadrupole_coupling_size_MHz": 2.45, "highest_NQR_line_MHz": 1.23}, "B5": {"Vzz_1e21_V_per_m2": -0.28, "asymmetry": 0.28, "Vzz_axis": "at 42° to its shortest bond (to O)", "isotope": "11B", "quadrupole_coupling_size_MHz": 0.273, "highest_NQR_line_MHz": 0.138}, "B6": {"Vzz_1e21_V_per_m2": 0.58, "asymmetry": 0.92, "Vzz_axis": "towards a neighbouring O", "isotope": "11B", "quadrupole_coupling_size_MHz": 0.564, "highest_NQR_line_MHz": 0.319}, "B7": {"Vzz_1e21_V_per_m2": 2.51, "asymmetry": 0.29, "Vzz_axis": "at 90° to its shortest bond (to O)", "isotope": "11B", "quadrupole_coupling_size_MHz": 2.46, "highest_NQR_line_MHz": 1.25}, "O1": {"Vzz_1e21_V_per_m2": 8.22, "asymmetry": 0.9, "isotope": "17O", "quadrupole_coupling_size_MHz": 5.09, "highest_NQR_line_MHz": 1.37}, "O2": {"Vzz_1e21_V_per_m2": 10.7, "asymmetry": 0.26, "isotope": "17O", "quadrupole_coupling_size_MHz": 6.63, "highest_NQR_line_MHz": 1.96}, "O3": {"Vzz_1e21_V_per_m2": 11.2, "asymmetry": 0.89, "isotope": "17O", "quadrupole_coupling_size_MHz": 6.94, "highest_NQR_line_MHz": 1.87}, "O4": {"Vzz_1e21_V_per_m2": 8.2, "asymmetry": 0.59, "isotope": "17O", "quadrupole_coupling_size_MHz": 5.08, "highest_NQR_line_MHz": 1.44}, "O5": {"Vzz_1e21_V_per_m2": 8.01, "asymmetry": 0.95, "isotope": "17O", "quadrupole_coupling_size_MHz": 4.96, "highest_NQR_line_MHz": 1.32}, "O6": {"Vzz_1e21_V_per_m2": 9.02, "asymmetry": 0.78, "isotope": "17O", "quadrupole_coupling_size_MHz": 5.58, "highest_NQR_line_MHz": 1.53}, "O7": {"Vzz_1e21_V_per_m2": 9.89, "asymmetry": 0.71, "isotope": "17O", "quadrupole_coupling_size_MHz": 6.12, "highest_NQR_line_MHz": 1.7}, "O8": {"Vzz_1e21_V_per_m2": -14.2, "asymmetry": 0.31, "isotope": "17O", "quadrupole_coupling_size_MHz": 8.8, "highest_NQR_line_MHz": 2.59}, "O9": {"Vzz_1e21_V_per_m2": -8.46, "asymmetry": 0.96, "isotope": "17O", "quadrupole_coupling_size_MHz": 5.24, "highest_NQR_line_MHz": 1.39}, "O10": {"Vzz_1e21_V_per_m2": 8.45, "asymmetry": 0.33, "isotope": "17O", "quadrupole_coupling_size_MHz": 5.23, "highest_NQR_line_MHz": 1.54}, "O11": {"Vzz_1e21_V_per_m2": 7.77, "asymmetry": 0.81, "isotope": "17O", "quadrupole_coupling_size_MHz": 4.81, "highest_NQR_line_MHz": 1.31}, "O12": {"Vzz_1e21_V_per_m2": 9.7, "asymmetry": 0.36, "isotope": "17O", "quadrupole_coupling_size_MHz": 6.01, "highest_NQR_line_MHz": 1.76}, "O13": {"Vzz_1e21_V_per_m2": 8.53, "asymmetry": 0.3, "isotope": "17O", "quadrupole_coupling_size_MHz": 5.28, "highest_NQR_line_MHz": 1.56}, "O14": {"Vzz_1e21_V_per_m2": 8.19, "asymmetry": 0.85, "isotope": "17O", "quadrupole_coupling_size_MHz": 5.07, "highest_NQR_line_MHz": 1.37}, "O15": {"Vzz_1e21_V_per_m2": -12.3, "asymmetry": 0.98, "isotope": "17O", "quadrupole_coupling_size_MHz": 7.62, "highest_NQR_line_MHz": 2.02}, "O16": {"Vzz_1e21_V_per_m2": 10.5, "asymmetry": 0.65, "isotope": "17O", "quadrupole_coupling_size_MHz": 6.47, "highest_NQR_line_MHz": 1.82}}}, "structure": {"cell": {"a": 6.792, "b": 7.124, "c": 12.279, "alpha": 92.61, "beta": 99.63, "gamma": 102.22}, "sites": [["Sm", "2i", 0.2106, 0.2401, 0.4544], ["H", "2i", 0.0427, 0.1639, 0.1348], ["H", "2i", 0.0348, 0.6084, 0.0842], ["H", "2i", 0.1296, 0.5661, 0.6446], ["H", "2i", 0.2025, 0.7405, 0.2244], ["H", "2i", 0.2741, 0.5105, 0.8746], ["H", "2i", 0.3938, 0.2355, 0.0875], ["H", "2i", 0.4501, 0.1727, 0.9099], ["H", "2i", 0.4845, 0.9735, 0.6366], ["B", "2i", 0.066, 0.8295, 0.3625], ["B", "2i", 0.1212, 0.0071, 0.7801], ["B", "2i", 0.2655, 0.756, 0.5447], ["B", "2i", 0.2808, 0.6667, 0.0144], ["B", "2i", 0.3231, 0.2941, 0.7073], ["B", "2i", 0.3432, 0.6241, 0.368], ["B", "2i", 0.4091, 0.4014, 0.225], ["O", "2i", 0.0442, 1.0005, 0.3055], ["O", "2i", 0.1005, 0.8993, 0.8667], ["O", "2i", 0.1217, 0.6923, 0.6191], ["O", "2i", 0.1262, 0.3042, 0.6392], ["O", "2i", 0.1659, 0.8932, 0.4771], ["O", "2i", 0.1751, 0.6936, 0.098], ["O", "2i", 0.1878, 0.5277, 0.9301], ["O", "2i", 0.2058, 0.7387, 0.3068], ["O", "2i", 0.286, 0.5915, 0.4743], ["O", "2i", 0.3018, 0.1338, 0.7782], ["O", "2i", 0.302, 0.4333, 0.308], ["O", "2i", 0.3209, 0.2498, 0.1495], ["O", "2i", 0.4107, 0.4735, 0.7796], ["O", "2i", 0.4494, 0.2702, 0.6243], ["O", "2i", 0.4751, 0.8479, 0.5999], ["O", "2i", 0.4764, 0.7654, 0.0172]], "relaxed_in": "r²SCAN+rVV10", "starting_structure": "a measured one from the Crystallography Open Database"}, "ground_state": {"method": "r²SCAN+rVV10", "program": "our DFT code", "energy_above_hull_meV_per_atom": 0, "magnetic_order_without_4f_moments": "none"}, "notes_on_the_results": {"notes": ["In 10²¹ V/m², Vzz comes out as +12.2 (asymmetry 0.51) at Sm. That isn't given as a value, since the 4f electrons are frozen as a round shell, which leaves out their own gradient.", "By Löwdin's projections, B2's p orbital along the axis of Vzz holds 0.52 electrons, and the two across it 0.61 each on average; B4's p orbital along the axis of Vzz holds 0.52 electrons, and the two across it 0.59 each on average; B7's p orbital along the axis of Vzz holds 0.52 electrons, and the two across it 0.61 each on average. These counts move charge from anions to cations, so they compare only between sites with like neighbours, and to about 0.03 electron. In our tests an imbalance of under 0.2 electron followed the gradient poorly.", "Where the asymmetry is near 1, Vzz's sign and axis say little."]}, "run_times": {"this_property": ["Our DFT code, r²SCAN+rVV10 single point with electric field gradients (64 atoms, 80 k-points): 46 s on 16 vCPUs (AMD EPYC).", "Our DFT code, r²SCAN+rVV10 single point (64 atoms, 80 k-points): 60 s on 16 vCPUs (AMD EPYC).", "Together these used 28 vCPU-minutes."]}}